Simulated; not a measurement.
{"formula": "BeSiP2", "space_group": "I-42d", "property": "point defect", "of": {"defect": "interstitial P"}, "method": {"name": "DD-RSH-CAM supercell at one k-point, with the atoms held where r²SCAN left them after a search in PBEsol, and corrected for its size", "program": "VASP 6.6.1, with our DFT code for the band gap and the permittivities, and pydefect 0.10.1 for the correction"}, "notes": ["Charges from +3 to −3 were calculated, in a supercell of 48 atoms whose images lie 9.6 Å apart. There, at one mean-value k-point, away from Γ, VASP relaxed 23 defect structures with PBEsol, and then, with r²SCAN, the best at each charge that the defect held. A relaxation stops, often at its first step in the second functional, once it is predicted to gain under 4 meV more in the first or 8 meV in the second, and that gain is counted. One that runs out of steps may have up to 50 meV left. The size correction (after Kumagai and Oba) uses a static permittivity of 9.7 to 10.1 by axis.", "Only its likeliest places were calculated, so a lower one may have been missed. Only the nearest neighbours are listed, so longer bonds may be left out.", "The remaining notes are on the crystal's structure and ground state.", "The gap in r²SCAN is typically 20 to 30% too narrow, by our tests."], "values": {"host_band_gap_eV": 1.93, "stable_charges": [1, -1], "further_charges_may_be_stable": true, "transition_levels": [{"charges": "+1/-1", "above_valence_band_eV": 1.31, "below_conduction_band_eV": 0.63}]}, "structure": {"cell": {"a": 5.117, "c": 10.201}, "sites": [["Be", "4a", 0, 0, 0], ["Si", "4b", 0, 0, 0.5], ["P", "8d", 0.2367, 0.25, 0.125]], "relaxed_in": "r²SCAN", "starting_structure": "a calculated one from the Alexandria database"}, "ground_state": {"method": "r²SCAN", "program": "our DFT code", "energy_above_hull_meV_per_atom": 0, "magnetic_order": "none"}, "notes_on_the_results": {"notes": ["VASP then ran DD-RSH-CAM on five of the defect's structures and on the perfect cell, with the atoms held. Those are the states that were stable in r²SCAN or might become so, and the hybrid hasn't tested any other charge. The valence-band top is the perfect cell's highest level, moved by r²SCAN's step from its k-point to the true top, and the gap of 1.9 eV is DD-RSH-CAM's by our DFT code. DD-RSH-CAM's share of exact exchange falls from 100% at short range to 12% at long range, which is the inverse of the crystal's electronic permittivity, and is half way between at 0.4 Å.", "As the Fermi level rises through the gap, the defect's charge goes from +1 to −1. (+1/−1) lies 1.31 eV above the valence-band top and 0.63 eV below the conduction-band bottom. It takes more than one electron at once, but there the charge 0 lies 0.06 eV higher, so near that a negative U isn't shown.", "Counting from the valence-band top, the study from r²SCAN's energies, in HSE06's gap of 1.9 eV, has (+1/−1) at 1.29 eV. That puts (+1/−1) 0.59 eV below HSE06's conduction-band bottom.", "At a charge of −1, it has 2 Si at 2.09 to 2.37 Å, 1 P at 2.12 Å and 1 Be at 2.54 Å, and one P atom has moved 0.8 Å away from it. At a charge of +1, it has 1 Be at 1.98 Å and 2 P at 2.15 to 2.20 Å, and one Be atom has moved 0.9 Å away from it."], "on_the_method": {"known_error": "This sort of defect wasn't checked systematically, but donors' levels deeper than 0.1 eV were 0.4 eV from measured ones on average, and anion vacancies' 0.2 eV."}}, "run_times": {"this_property": ["Our DFT code, r²SCAN DFPT permittivity and Born charges with their ground state (8 atoms, 200 k-points, 600-point k-mesh for the density and further k-points of its own for the field's response): 24 s on 16 vCPUs (AMD EPYC).", "Our DFT code, RPA@r²SCAN dielectric matrix at one q-point with its ground state (8 atoms, 9 k-points, 1,199 empty bands, 150 eV screening cutoff): 22 s on 16 vCPUs (Intel Xeon).", "Our DFT code, DD-RSH-CAM single point (8 atoms, 147 k-points): 3.6 min on 16 vCPUs (Intel Xeon).", "Our DFT code, DD-RSH-CAM's screened stand-in single point with band energies (8 atoms, 147 k-points, bands at 2 k-points): 8.7 min on 16 vCPUs (Intel Xeon).", "Our DFT code, r²SCAN single point (8 atoms, 75 k-points): 4 s on 4 vCPUs (Intel Xeon 6975P-C).", "Our DFT code, HSE06 single point with band energies (8 atoms, 147 k-points, bands at 2 k-points): 4.2 min on 16 vCPUs (Intel Xeon).", "Our DFT code, r²SCAN single point with band energies (8 atoms, 147 k-points, bands at 4 k-points): 6 s on 4 vCPUs (Intel Xeon).", "Our DFT code, r²SCAN DFPT Γ-point phonons, permittivity and Born charges with their ground state (8 atoms, 200 k-points, 600-point k-mesh for the density and further k-points of its own for the field's response): 17 s on 16 vCPUs (AMD EPYC).", "pydefect, finite-size charge corrections, 30 runs: 1 to 3 s each on 4 vCPUs (AMD EPYC), summing to 75 s.", "Its runs, timed or not, include those on the perfect crystal, and the semilocal search for the defect's structures."]}}